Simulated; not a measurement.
{"material": "amorphous Ta₂O₅ on monolayer WS₂", "family": "amorphous insulators on monolayer channels", "design": {"channel": "WS2", "host": "Ta", "guest": null, "share": 0.4, "nitrogen": 0}, "what": "one periodic stack of amorphous Ta₂O₅ and monolayer WS₂, with two interfaces", "formula": "Ta30W12H8O79S24", "method": "A stack is periodic, with one perfect trigonal prismatic sheet of 12 formula units between the two faces of a film of the insulator. The film was melted and quenched alone by the learned potential PET-MAD, with every mass set to 25 u, and four hydrogens on each face, which extra anions balance (two H₂O in an oxide). Restraints kept it within 21 Å, the anions apart, and each hydrogen on an anion near its face. That potential, with D3's dispersion, laid the sheet on the film and set the stack's height. Then r²SCAN+rVV10 relaxed its atoms for up to about eight steps at Γ, and r²SCAN at one other k-point lined up the sheet and the film's middle by the potentials at their atoms. The insulator's edges are medians over 6 cells of the glass alone, which PET-MAD quenched and r²SCAN relaxed. They are from PBE0 with 1/ε∞ of exact exchange, in one snapshot of PET-MAD's zero-point and 300 K vibrations. The sheet is cut from the 2H crystal, as r²SCAN+rVV10 relaxes that. Its edges are the free sheet's in HSE06, each moved as spin–orbit coupling moves r²SCAN's. The code is our DFT code, but for the crystal, the spin–orbit shifts and the glass's ε∞, which are VASP's.", "check_against_measurements": {"summary": "This method failed its check, against 20 barriers for holes by photoemission on MoS₂ and WS₂ of one or more layers. A change of insulator was 1.31 eV off (root mean square), where 0.5 was allowed and predicting no change gives 1.28. The values were 1.0 eV off, and the worst, one each of TiO₂ and ZnO, 2.5 eV. Three changes of channel on silica were 0.95 eV off, against 0.57. Six conduction edges by internal photoemission were from 0.4 eV too low to 1.4 eV too high. These figures are from before hydrogen was tethered to the anions in the melt. The channel's gap, which the barrier for electrons subtracts, is unchecked, as are the density, the permittivity and the bonds.", "properties": {}}, "caveats": ["The barriers rest on the dipoles of the film's faces, which the potential and the assumed amount of hydrogen set, and the standard errors leave that out. The potential feels no long-range field, and nothing keeps a film unpolarised. So a stack's barriers are for the film's middle, between faces whose own can differ by 2 eV. An insulator that is grown on a sheet may meet it quite differently, and its screening of the sheet's gap isn't included.", "A stack has a gap if r²SCAN gives it over 0.3 eV at its one k-point. The others are averaged in, and the mean is unsound if they are the majority.", "By our own rule, a cell is partly crystallised if its cations' strongest Bragg peak is over half a perfect crystal's. Glassy ones have 0.15 to 0.4 of it, and some lie between.", "The hybrid's gaps of these glasses can miss those of real films by about 2 eV either way. Silica's is 9.9 eV against a measured 8.9 (Afanas'ev and Stesmans, 2000).", "The quick quench leaves defects in some films, such as molecules of water, or silicon with under four anions."], "this_stack": {"electron_barrier_ev": 0.564, "hole_barrier_ev": 3.026, "r2scan_gap_at_one_k_point_ev": 2.114}, "mean_of_all_stacks": {"electron_barrier_ev": 0.721, "hole_barrier_ev": 2.868, "percent_with_a_gap": 100.0}, "partly_crystallised": false, "strongest_bragg_peak_of_the_cations": 0.231, "closest_pair_across_without_hydrogen": {"atoms": "S–O", "angstrom": 2.88}, "hydrogens_on_no_anion": 0, "oxygens_with_two_or_more_hydrogens": 2, "quench_ps": 14.7, "structure_from_learned_potential": {"lattice_angstrom": [[10.97, 0.0, 0.0], [-5.485, 9.5, 0.0], [0.0, 0.0, 24.939]], "sites_fractional": [["W", 0.182, 0.6629, 0.063], ["S", 0.8484, 0.3298, 0.0008], ["S", 0.8495, 0.331, 0.1265], ["W", 0.3505, 0.9965, 0.0646], ["S", 0.0153, 0.6642, 0.0009], ["S", 0.0157, 0.6635, 0.1258], ["W", 0.1825, 0.1642, 0.0643], ["S", 0.8493, 0.8305, 0.0013], ["S", 0.8477, 0.8296, 0.126], ["W", 0.3487, 0.4965, 0.063], ["S", 0.0163, 0.163, 0.0013], ["S", 0.0154, 0.1641, 0.1265], ["W", 0.5153, 0.8301, 0.0631], ["S", 0.1819, 0.4966, 0.0002], ["S", 0.1821, 0.4964, 0.125], ["W", 0.5155, 0.3299, 0.0639], ["S", 0.1847, 0.9971, 0.0032], ["S", 0.182, 0.9968, 0.1269], ["W", 0.6823, 0.663, 0.0628], ["S", 0.3483, 0.329, 0.001], ["S", 0.349, 0.3318, 0.1265], ["W", 0.8492, 0.9971, 0.0637], ["S", 0.5153, 0.6636, 0.0002], ["S", 0.5166, 0.6639, 0.1247], ["W", 0.6823, 0.164, 0.064], ["S", 0.3486, 0.8304, 0.0007], ["S", 0.3486, 0.8275, 0.126], ["W", 0.8483, 0.4963, 0.0635], ["S", 0.5154, 0.163, 0.0015], ["S", 0.5162, 0.1643, 0.127], ["W", 0.0151, 0.8298, 0.064], ["S", 0.6819, 0.4962, 0.0006], ["S", 0.6821, 0.4978, 0.1261], ["W", 0.0149, 0.33, 0.0633], ["S", 0.6827, 0.9974, 0.0011], ["S", 0.6817, 0.9961, 0.1262], ["O", 0.5268, 0.5621, 0.7688], ["O", 0.4448, 0.1467, 0.2856], ["Ta", 0.0676, 0.2427, 0.6608], ["Ta", 0.6305, 0.755, 0.7963], ["Ta", 0.4553, 0.3094, 0.3146], ["O", 0.2694, 0.5395, 0.5229], ["O", 0.7667, 0.25, 0.6825], ["O", 0.2275, 0.0079, 0.5267], ["O", 0.1044, 0.5759, 0.2376], ["Ta", 0.3274, 0.949, 0.3037], ["O", 0.1872, 0.1758, 0.6919], ["Ta", 0.586, 0.8768, 0.3512], ["O", 0.397, 0.2354, 0.7687], ["O", 0.8089, 0.4006, 0.5633], ["O", 0.9459, 0.5532, 0.6475], ["O", 0.4686, 0.7205, 0.3131], ["O", 0.4674, 0.6043, 0.6058], ["O", 0.7182, 0.4356, 0.7237], ["O", 0.9198, 0.7237, 0.8212], ["O", 0.3489, 0.3297, 0.5357], ["O", 0.3626, 0.5787, 0.2218], ["Ta", 0.8277, 0.5749, 0.5914], ["O", 0.8029, 0.9004, 0.8301], ["Ta", 0.2195, 0.0667, 0.7442], ["O", 0.9041, 0.9189, 0.2534], ["O", 0.8273, 0.311, 0.3309], ["Ta", 0.8115, 0.4285, 0.3898], ["Ta", 0.5671, 0.4613, 0.4326], ["O", 0.751, 0.0543, 0.403], ["O", 0.9791, 0.0164, 0.3833], ["Ta", 0.774, 0.2807, 0.5049], ["O", 0.2431, 0.7326, 0.7574], ["Ta", 0.5435, 0.41, 0.7448], ["O", 0.2592, 0.7513, 0.4591], ["O", 0.7063, 0.8104, 0.3936], ["O", 0.1778, 0.9777, 0.2733], ["O", 0.2136, 0.4708, 0.315], ["O", 0.7357, 0.9908, 0.3034], ["O", 0.5986, 0.0075, 0.6031], ["O", 0.6596, 0.4587, 0.8254], ["O", 0.5202, 0.5819, 0.4673], ["O", 0.9925, 0.5858, 0.3916], ["Ta", 0.9845, 0.9191, 0.8311], ["O", 0.9844, 0.3341, 0.5162], ["O", 0.547, 0.8072, 0.5244], ["O", 0.6205, 0.3633, 0.3613], ["O", 0.4417, 0.438, 0.3736], ["Ta", 0.4106, 0.8659, 0.723], ["O", 0.9172, 0.1906, 0.6119], ["O", 0.9825, 0.9389, 0.6023], ["O", 0.9366, 0.718, 0.5456], ["Ta", 0.0926, 0.7047, 0.8063], ["O", 0.7199, 0.4165, 0.463], ["O", 0.6123, 0.9903, 0.7126], ["Ta", 0.872, 0.1688, 0.3441], ["O", 0.0352, 0.9671, 0.9022], ["Ta", 0.7413, 0.0786, 0.655], ["O", 0.7598, 0.6021, 0.4021], ["O", 0.2123, 0.328, 0.4525], ["O", 0.5695, 0.1684, 0.5147], ["Ta", 0.5332, 0.7997, 0.6026], ["O", 0.0596, 0.1198, 0.5222], ["Ta", 0.0654, 0.03, 0.3148], ["O", 0.2417, 0.9576, 0.3753], ["O", 0.8433, 0.8801, 0.4843], ["O", 0.6314, 0.5027, 0.5745], ["O", 0.3479, 0.9965, 0.7189], ["O", 0.7545, 0.0892, 0.5079], ["O", 0.3436, 0.8385, 0.25], ["O", 0.0347, 0.2829, 0.3827], ["O", 0.5197, 0.8439, 0.4304], ["O", 0.3063, 0.5678, 0.4076], ["O", 0.4654, 0.4043, 0.6776], ["Ta", 0.8795, 0.8088, 0.4014], ["O", 0.4935, 0.9792, 0.3445], ["Ta", 0.2317, 0.3809, 0.3773], ["Ta", 0.4449, 0.4171, 0.6019], ["O", 0.9624, 0.8122, 0.3363], ["Ta", 0.8969, 0.4348, 0.7059], ["Ta", 0.0236, 0.9341, 0.5309], ["O", 0.2448, 0.219, 0.3338], ["O", 0.8049, 0.6811, 0.647], ["Ta", 0.4036, 0.1792, 0.5263], ["Ta", 0.7045, 0.9334, 0.4671], ["O", 0.2048, 0.3436, 0.606], ["O", 0.9034, 0.0579, 0.6917], ["O", 0.9975, 0.1525, 0.2921], ["O", 0.5867, 0.6647, 0.8671], ["O", 0.4457, 0.2319, 0.5981], ["Ta", 0.8805, 0.8641, 0.6761], ["O", 0.2288, 0.7399, 0.3385], ["Ta", 0.2777, 0.6383, 0.2735], ["O", 0.9672, 0.5205, 0.7724], ["O", 0.4941, 0.4228, 0.2602], ["O", 0.09, 0.0892, 0.7915], ["Ta", 0.1458, 0.3247, 0.5225], ["O", 0.1679, 0.9176, 0.8044], ["O", 0.0317, 0.8257, 0.4481], ["O", 0.0461, 0.9004, 0.7097], ["O", 0.5017, 0.8101, 0.7834], ["O", 0.3942, 0.7816, 0.6551], ["O", 0.8401, 0.3042, 0.432], ["O", 0.1392, 0.6734, 0.8689], ["Ta", 0.3817, 0.6628, 0.4703], ["O", 0.7082, 0.8669, 0.6335], ["Ta", 0.1562, 0.7724, 0.4049], ["O", 0.0434, 0.3739, 0.6996], ["O", 0.7521, 0.7922, 0.7348], ["O", 0.4469, 0.2765, 0.4569], ["H", 0.071, 0.6181, 0.212], ["H", 0.8265, 0.9376, 0.2626], ["H", 0.4218, 0.5391, 0.2317], ["H", 0.8675, 0.8184, 0.2532], ["H", 0.7599, 0.5278, 0.821], ["H", 0.4889, 0.6082, 0.8769], ["H", 0.1114, 0.971, 0.9232], ["H", 0.6276, 0.5052, 0.8505]]}, "structure_after_r2scan": {"lattice_angstrom": [[10.97, 0.0, 0.0], [-5.485, 9.5, 0.0], [0.0, 0.0, 24.939]], "sites_fractional": [["W", 0.1784, 0.6148, 0.0645], ["S", 0.8442, 0.2807, 0.0019], ["S", 0.8447, 0.2819, 0.128], ["W", 0.346, 0.9479, 0.0652], ["S", 0.011, 0.6147, 0.0016], ["S", 0.0106, 0.6149, 0.1265], ["W", 0.178, 0.1154, 0.0654], ["S", 0.8449, 0.7823, 0.0014], ["S", 0.8441, 0.7806, 0.1276], ["W", 0.3443, 0.4477, 0.0649], ["S", 0.0112, 0.1156, 0.0025], ["S", 0.0112, 0.1153, 0.1282], ["W", 0.5114, 0.7812, 0.0647], ["S", 0.1778, 0.4478, 0.0017], ["S", 0.1773, 0.4478, 0.1275], ["W", 0.5111, 0.2812, 0.0651], ["S", 0.18, 0.9486, 0.0032], ["S", 0.1781, 0.9477, 0.128], ["W", 0.6787, 0.6145, 0.0641], ["S", 0.3443, 0.2809, 0.0021], ["S", 0.3446, 0.2818, 0.1283], ["W", 0.8447, 0.9482, 0.065], ["S", 0.5108, 0.6142, 0.0016], ["S", 0.5135, 0.6146, 0.1268], ["W", 0.6781, 0.1148, 0.0652], ["S", 0.3452, 0.7815, 0.0017], ["S", 0.3449, 0.7809, 0.1275], ["W", 0.8438, 0.4473, 0.0645], ["S", 0.5118, 0.1148, 0.0023], ["S", 0.5115, 0.1148, 0.1284], ["W", 0.0108, 0.7816, 0.0646], ["S", 0.6772, 0.4468, 0.0014], ["S", 0.6782, 0.4484, 0.1276], ["W", 0.011, 0.2817, 0.065], ["S", 0.6784, 0.9485, 0.0021], ["S", 0.6776, 0.9475, 0.1281], ["O", 0.5405, 0.5802, 0.7656], ["O", 0.4404, 0.1651, 0.2876], ["Ta", 0.0732, 0.2565, 0.6602], ["Ta", 0.6465, 0.7725, 0.7958], ["Ta", 0.4504, 0.3303, 0.3139], ["O", 0.2675, 0.5506, 0.5234], ["O", 0.7733, 0.264, 0.6796], ["O", 0.2257, 0.0172, 0.5242], ["O", 0.0959, 0.5926, 0.2433], ["Ta", 0.3234, 0.9691, 0.3066], ["O", 0.1938, 0.1886, 0.689], ["Ta", 0.5838, 0.8978, 0.3512], ["O", 0.3998, 0.2501, 0.7669], ["O", 0.8099, 0.4117, 0.5619], ["O", 0.9493, 0.5648, 0.6459], ["O", 0.4681, 0.7422, 0.3128], ["O", 0.471, 0.617, 0.6045], ["O", 0.7223, 0.4452, 0.7214], ["O", 0.9279, 0.7455, 0.8184], ["O", 0.3515, 0.3445, 0.5333], ["O", 0.358, 0.601, 0.2219], ["Ta", 0.8271, 0.5854, 0.5901], ["O", 0.8145, 0.9235, 0.8303], ["Ta", 0.2274, 0.0809, 0.7424], ["O", 0.8963, 0.9413, 0.2531], ["O", 0.8268, 0.3402, 0.3282], ["Ta", 0.8084, 0.4511, 0.3887], ["Ta", 0.5635, 0.4761, 0.4321], ["O", 0.7491, 0.0702, 0.4035], ["O", 0.9895, 0.0346, 0.3865], ["Ta", 0.7729, 0.2941, 0.5025], ["O", 0.2516, 0.7479, 0.7581], ["Ta", 0.5494, 0.4237, 0.743], ["O", 0.2604, 0.7688, 0.4635], ["O", 0.7072, 0.8302, 0.3933], ["O", 0.1737, 0.998, 0.2765], ["O", 0.2133, 0.4914, 0.3164], ["O", 0.7311, 0.0181, 0.3038], ["O", 0.6038, 0.0204, 0.6029], ["O", 0.6545, 0.4586, 0.824], ["O", 0.5177, 0.5974, 0.4671], ["O", 0.9918, 0.6055, 0.3938], ["Ta", 0.9944, 0.9386, 0.8315], ["O", 0.9831, 0.3482, 0.5117], ["O", 0.5482, 0.8215, 0.5246], ["O", 0.6169, 0.3845, 0.3604], ["O", 0.4381, 0.4567, 0.3737], ["Ta", 0.4207, 0.8805, 0.7245], ["O", 0.9251, 0.205, 0.6102], ["O", 0.9831, 0.9484, 0.5999], ["O", 0.9338, 0.7284, 0.5443], ["Ta", 0.0972, 0.721, 0.8049], ["O", 0.7186, 0.4336, 0.463], ["O", 0.6229, 0.0063, 0.7128], ["Ta", 0.8645, 0.1955, 0.3452], ["O", 0.0538, 0.9842, 0.9018], ["Ta", 0.7475, 0.0913, 0.654], ["O", 0.7581, 0.6185, 0.4027], ["O", 0.2087, 0.3402, 0.4522], ["O", 0.5682, 0.1829, 0.513], ["Ta", 0.5368, 0.8122, 0.603], ["O", 0.0605, 0.1323, 0.5212], ["Ta", 0.0561, 0.0475, 0.3152], ["O", 0.238, 0.9722, 0.3783], ["O", 0.8418, 0.8946, 0.4838], ["O", 0.6316, 0.5128, 0.5739], ["O", 0.3591, 0.0113, 0.7191], ["O", 0.7528, 0.1041, 0.5076], ["O", 0.3369, 0.8583, 0.2523], ["O", 0.0293, 0.3001, 0.3841], ["O", 0.5177, 0.8588, 0.4305], ["O", 0.3019, 0.5816, 0.4098], ["O", 0.4707, 0.417, 0.6756], ["Ta", 0.8779, 0.8258, 0.4011], ["O", 0.4907, 0.9999, 0.3471], ["Ta", 0.2262, 0.3959, 0.3769], ["Ta", 0.4426, 0.4275, 0.6005], ["O", 0.9493, 0.8285, 0.334], ["Ta", 0.9026, 0.4484, 0.7042], ["Ta", 0.0229, 0.9449, 0.5278], ["O", 0.2412, 0.2386, 0.3343], ["O", 0.8091, 0.6929, 0.6468], ["Ta", 0.4009, 0.1904, 0.5239], ["Ta", 0.7018, 0.9477, 0.4666], ["O", 0.2092, 0.3573, 0.6046], ["O", 0.9109, 0.0712, 0.6896], ["O", 0.9911, 0.1736, 0.2951], ["O", 0.6168, 0.6709, 0.864], ["O", 0.4401, 0.2406, 0.5961], ["Ta", 0.8902, 0.8779, 0.6741], ["O", 0.2299, 0.7572, 0.3417], ["Ta", 0.2743, 0.6588, 0.2741], ["O", 0.9704, 0.5379, 0.7708], ["O", 0.4864, 0.4424, 0.2594], ["O", 0.0985, 0.1042, 0.789], ["Ta", 0.1429, 0.3362, 0.5216], ["O", 0.1763, 0.9336, 0.8018], ["O", 0.0293, 0.8404, 0.4488], ["O", 0.058, 0.9139, 0.7053], ["O", 0.5137, 0.8234, 0.7844], ["O", 0.4012, 0.7943, 0.6569], ["O", 0.8274, 0.314, 0.4276], ["O", 0.1394, 0.6894, 0.8681], ["Ta", 0.3797, 0.6776, 0.4716], ["O", 0.7121, 0.8778, 0.6333], ["Ta", 0.1587, 0.7879, 0.4078], ["O", 0.0492, 0.3877, 0.6994], ["O", 0.7676, 0.8121, 0.735], ["O", 0.4451, 0.2896, 0.4546], ["H", 0.0501, 0.6137, 0.2146], ["H", 0.8209, 0.9637, 0.2612], ["H", 0.4142, 0.5569, 0.2307], ["H", 0.8561, 0.8402, 0.2518], ["H", 0.7544, 0.4918, 0.8211], ["H", 0.5254, 0.6228, 0.8809], ["H", 0.1109, 0.9619, 0.9253], ["H", 0.6467, 0.5302, 0.8456]]}, "definitions": "The barrier for holes is the channel's valence edge less the insulator's, and that for electrons is the insulator's conduction edge less the channel's. By our own rule, the glass's valence edge passes over one filled level for every 20 anions, which in oxides usually puts it 0.2 to 0.7 eV under the highest, and with nitrogen can put it further. Its conduction edge passes over up to as many empty levels that are spread over fewer than ten atoms.", "run_times": ["r²SCAN and HSE06 on the channel in our DFT code, 2 runs (3 to 12 atoms): 22 to 28 s each on 16 vCPUs (AMD EPYC, Intel Xeon).", "melt, quench and vibrations of the glass with PET-MAD, 6 runs (98 atoms): 900 to 1,981 s each on 4 vCPUs (AMD EPYC, Intel Xeon).", "r²SCAN relaxation of the glass in our DFT code, 6 runs (98 atoms): 135 to 507 s each on 16 vCPUs (AMD EPYC, Intel Xeon).", "levels of the glass in our DFT code, once with HSE06 and twice with dielectric-dependent PBE0, 6 runs (98 atoms): 205 to 414 s each on 16 vCPUs (AMD EPYC).", "melt and quench of the film with PET-MAD, 16 runs (117 atoms): 723 to 2,313 s each on 4 vCPUs (AMD EPYC, Intel Xeon).", "relaxation of the sheet on the film with PET-MAD and D3, 16 runs (153 atoms): 281 to 653 s each on 4 vCPUs (AMD EPYC, Intel Xeon).", "r²SCAN+rVV10 relaxation of the stack in our DFT code, 16 runs (153 atoms): 56 to 257 s each on 16 vCPUs (AMD EPYC, Intel Xeon)."]}